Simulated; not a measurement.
{"formula": "BaYFe2O5", "space_group": "P4/mmm", "property": "altermagnetism and spin splitting", "method": {"name": "r²SCAN+U (U = 2.5 eV on Fe)", "program": "dft", "known_error": "Its classing of a given order agreed with a second analysis for all 137 antiferromagnets in our tests, so it is as sure as the calculated order and structure."}, "notes": ["The remaining notes are on the crystal's structure and ground state.", "A measured crystal that otherwise matches it is reported with a distortion to a lower symmetry, which the calculated one lacks.", "In our tests on oxides, the gap in r²SCAN with a U missed measured ones by 0.5 eV on average, and was about as often too wide as too narrow.", "r²SCAN+U can choose the wrong magnetic order, or give one to a crystal that really has none."], "caution": "The crystal's structure or ground state is in some doubt; see the notes after the results.", "structure": {"cell": {"a": 3.931, "c": 7.463}, "sites": [["Ba", "1a", 0, 0, 0], ["Y", "1b", 0, 0, 0.5], ["Fe", "2h", 0.5, 0.5, 0.2726], ["O", "1c", 0.5, 0.5, 0], ["O", "4i", 0, 0.5, 0.312]], "relaxed_in": "r²SCAN+U (U = 2.5 eV on Fe)", "starting_structure": "a calculated one from the Materials Project"}, "values": {"is_altermagnet": false, "largest_spin_moment_within_a_sphere_μB": 3.67}, "ground_state": {"method": "r²SCAN+U", "program": "dft", "energy_above_hull_meV_per_atom": 36, "magnetic_order": "antiferromagnetic"}, "notes_on_the_results": {"notes": ["In the calculated order, spins are parallel out to 3.39 Å, and opposed in all of the Fe–Fe pairs at 3.93 Å and in all at 4.07 Å. The real crystal's pattern can be another.", "It isn't an altermagnet, since a translation takes one spin's atoms to the other's, which makes the two spins' bands the same at every k-point. None of the orders that were searched is one.", "The remaining notes are on the crystal's structure and ground state.", "Another structure of this formula, one from the Materials Project in space group Pmma, lies 17 meV per atom below the crystal.", "The lowest calculated mixture of competing phases rests on the fitted energy of Fe, with which that metal's compounds are usually off by 0.1 eV for each of its atoms, and seldom by over 0.3. Alloys and other metal-rich compounds of Fe are left out in r²SCAN+U, and one of them might lower the mixture."]}}